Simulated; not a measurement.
{"formula": "MnNi4Ge", "space_group": "C2/m", "property": "Bader charges", "method": {"name": "r²SCAN, with Bader's analysis of the density", "program": "our DFT code", "known_error": "In our tests on over 100 crystals, our DFT code's and VASP's mean charges of an element differed by 0.01 e in the median, and by about 0.3 e at most, in perchlorates, where our DFT code's match a calculation with all the electrons."}, "notes": ["Sites are numbered by element in the order of the structure's list, and are given only where an element's atoms differ by 0.05 e or more.", "A Bader charge is not an oxidation state: in a salt it's usually smaller, and in an alloy it also counts how the atoms share the space.", "Our own script averages the atoms' charges, and gives any maximum of the density on a bond between two like atoms of a non-metal or metalloid to those atoms.", "Electrons between the atoms, as in an electride, count as an atom's unless the density has a maximum there.", "The remaining notes are on the crystal's structure and ground state.", "r²SCAN can give a metal moments that are too large, or that the real one lacks, and can choose the wrong order."], "structure": {"cell": {"a": 7.982, "b": 3.475, "c": 5.169, "beta": 108.12}, "sites": [["Mn", "2a", 0, 0, 0], ["Ni", "4i", 0.3336, 0, 0.1661], ["Ni", "4i", 0.3342, 0, 0.6655], ["Ge", "2c", 0, 0, 0.5]], "relaxed_in": "r²SCAN", "starting_structure": "a calculated one from the Alexandria database"}, "values": {"mean_charges_e": {"Mn": 0.68, "Ni": -0.17, "Ge": 0.01}, "charges_of_unlike_sites_e": {"Ni1": -0.21, "Ni2": -0.14}, "mean_basin_volumes_Å3": {"Mn": 10.0, "Ni": 11.2, "Ge": 13.1}}, "ground_state": {"method": "r²SCAN", "program": "our DFT code", "energy_above_hull_meV_per_atom": 62, "magnetic_order": "antiferromagnetic"}, "run_times": {"this_property": ["Our DFT code, r²SCAN single point with Bader charges (12 atoms, 640 k-points, spin-polarised): 98 s on 16 vCPUs (AMD EPYC)."]}}